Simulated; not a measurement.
{"formula": "SiC", "crystal": "4H-SiC", "space_group": "P6_3mc", "property": "how much a point defect lowers the lattice thermal conductivity", "of": {"defect": "Au between the atoms", "charge": 1, "unpaired_electrons": 0, "masses_amu": {"Au": 197.0}, "1e20_per_cm3_as_percent_of_the_atoms": 0.1}, "series": ["Defects between the atoms in 4H-SiC, at a charge of +1, as scatterers of heat", "Au between the atoms in 4H-SiC, at each charge, as a scatterer of heat", "Au between the atoms in different crystals, at a charge of +1, as a scatterer of heat"], "method": {"programs": "VASP 6.6.1 for the forces, phono3py 4.13 for three-phonon scattering and the Boltzmann equation, FourPhonon 1.3 for four-phonon scattering, and our own scripts for the sum over the three lowest branches, isotope scattering (by Tamura's formula), relaxations, force constants and T-matrix", "steps": ["The defect's spin and starting structure were taken from a separate search of ours in VASP, among several structures. By that search's energies in r²SCAN, set against HSE06's band edges, this is its stable charge for Fermi levels from 0.74 to 2.35 eV above the valence-band top, in a gap of 3.14 eV.", "It was relaxed in r²SCAN in supercells of 72 and 256 sites, and from r²SCAN's structure in HSE06 and in PBEsol in 72, each at that method's own lattice constants, in a uniform background charge. Since one k-point can distort a defect in the small supercell, r²SCAN relaxed it there with 3 symmetric ones, and the force that one alone then leaves was taken out of the other two methods' relaxations. Its distances and stretching constants are given for the large supercell in r²SCAN, and for the small one in the other two.", "In each of those, force constants were calculated for the guest and its first neighbours, and for any far-moved or spin-bearing atoms and their neighbours, by moves of ±0.02 Å, with symmetry used for equivalent atoms. HSE06 and PBEsol take the change from the small supercell to the large one from r²SCAN. Further out, to about 8 Å, the change in the force constants comes from the defect's strain and the pure crystal's third-order constants.", "Each phonon's rate of scattering is the T-matrix's, which holds to all orders for one defect in an endless crystal (after Mingo and others, 2010). It's averaged over the defect's orientations, multiplied by the concentration, and added to the phonon's other rates. A rate that is given for a frequency is a weighted mean over the phonons within about 12% of it, each scaled to it as the fourth power (or within about 20% and as the square, for the pure crystal's). So near a sharp resonance it can be far from the rate at that very frequency. Mass and bonds interfere, so their separate parts don't add up to the whole. A resonance here is a frequency at which one scattering channel's phase shift rises through an odd multiple of π/2, where that channel scatters as strongly as it can. It may be sharp or very broad, and is counted only if the shift goes on by at least 0.1π before it falls back. The shifts are found with the crystal's spectrum smoothed over about 0.2% of its highest frequency, so a resonance that needs a sharper feature of that spectrum, such as a flat band's edge, isn't counted. In 200 tests on coarser grids of frequencies and wavevectors, 96% gave the same result within 3%. In the others the lowest resonance moved by up to 60%, or was found on only one grid.", "The pure crystal was relaxed in each method, at 0 K and with no thermal expansion. HSE06's was relaxed in r²SCAN with the hybrid's change in the forces and stress added, as found in a supercell of 72 atoms.", "Its harmonic force constants come from moving each atom by ±0.02 Å, in r²SCAN in a supercell of 256 atoms. HSE06's and PBEsol's are those, plus the method's own difference from r²SCAN in 72 atoms. Each supercell has one k-point, away from Γ, and a cutoff of 420 eV. The dipoles' long-range part has VASP's Born charges in PBEsol, and the electronic permittivity in r²SCAN from our DFT code. It's multiplied by 1.02 in HSE06 and 0.92 in PBEsol, as fitted to their distant force constants.", "Its third- and fourth-order constants were fitted to the forces in small, randomly shaken supercells, in r²SCAN and in PBEsol. HSE06 has no fit of its own. It takes r²SCAN's, with the third order multiplied by 1.03, the ratio of the two methods' cubic forces in one shaken supercell.", "The conductivity is the lattice's alone, with three-phonon, four-phonon and natural isotope scattering, and is a mean over directions unless one is named. Relaxation times were summed over a mesh of 3,703 wavevectors, except in the three lowest branches, which our own script summed over 6,000 distinct ones that crowd towards Γ. There the three- and four-phonon rates are interpolated, with the three-phonon ones near Γ calculated on meshes two and four times as fine. For longer waves than were calculated, both are taken to fall as the square of the frequency. What the full solution of the Boltzmann equation adds to the relaxation times' result was taken from a mesh of 1,125 wavevectors, and the tunnelling between branches was added."], "known_error": "This method missed our pass mark against measurements at 300 K. For 11 impurities that give few free carriers, r²SCAN's added thermal resistivity is typically off by a factor of 1.6, either way, where the mark was 1.5. The worst three are off by 2.5 to 3, and the conductivity itself typically by 22%. Of 21 pairs of their samples that differ clearly, 15 are in the right order. A twelfth impurity gave no result. No interstitial is in that check. It's much worse for dopants that give free carriers. For five in Si, 3C-SiC and GaN, the measured added resistivity is typically four times r²SCAN's, and can be far more, probably because the carriers' own scattering is left out. So these values aren't those of a crystal with that many free carriers. The change in the force constants is cut off beyond the nearest atoms, in every method alike. Against r²SCAN's own forces for a frozen sound wave, on ten dopants, that put the bonds' part of the scattering off by about 10% in the middle of the acoustic band, and by a typical factor of 1.5 (2.7 at worst) at the lowest frequencies tested, either way. Against published calculations of 12 defects, r²SCAN's added resistivity is within 40% for nine. For three shallow dopants it's about two to four times smaller than theirs, which we haven't explained."}, "results": {"r²SCAN": {"mean_conductivity_at_300_K_without_free_carriers_W_per_m_K": {"pure": 412, "1e17 per cm³": 401, "1e18 per cm³": 367, "1e19 per cm³": 261, "1e20 per cm³": 92.4, "1e21 per cm³": 19.6}, "defects_per_cm3_that_lower_it_by": {"a tenth": 8.5e+17, "half": 2.1e+19}, "with_1e20_defects_per_cm3": {"fall_at_300_K_percent": 78, "added_thermal_resistivity_at_300_K_m_K_per_kW": 8.4, "conductivity_at_300_K_with_part_of_the_scattering_W_per_m_K": {"the change of the bonds alone, as if the guest had no mass": 124}, "other_conductivities_W_per_m_K": {"across c, at 300 K": {"pure": 438, "with_defects": 96.8}, "along c, at 300 K": {"pure": 360, "with_defects": 83.8}, "at 200 K": {"pure": 898, "with_defects": 111}, "at 400 K": {"pure": 260, "with_defects": 80.5}, "at 600 K": {"pure": 150, "with_defects": 64.0}, "with boundaries that limit free paths to 20 nm, at 300 K": {"pure": 32.1, "with_defects": 23.2}, "with boundaries that limit free paths to 100 nm, at 300 K": {"pure": 93.8, "with_defects": 46.3}, "with boundaries that limit free paths to 1000 nm, at 300 K": {"pure": 233, "with_defects": 69.1}}, "below_which_half_of_the_heat_is_carried_by_relaxation_times_at_300_K": {"frequency_THz": {"pure": 5.1}, "free_path_nm": {"pure": 700}}, "mean_scattering_rates_of_phonons_at_300_K_per_ns": {"2 THz": {"in_the_pure_crystal": 1.9}, "3 THz": {"in_the_pure_crystal": 6.6}, "4 THz": {"in_the_pure_crystal": 6.6}, "6 THz": {"in_the_pure_crystal": 22}, "8 THz": {"in_the_pure_crystal": 30}, "12 THz": {"in_the_pure_crystal": 100}}}, "lowest_resonance": {"frequency_THz": 1.5}, "the_guest's_neighbours": [{"to": "1 C", "distance_Å": 1.94, "stretching_constant_eV_per_Å2": 23.4}, {"to": "1 C", "distance_Å": 2.05, "stretching_constant_eV_per_Å2": 15.4}, {"to": "1 Si", "distance_Å": 2.13, "stretching_constant_eV_per_Å2": 22.6}], "principal_stiffnesses_against_moving_that_atom_alone_eV_per_Å2": {"Au": [4.3, 16.5, 50.7]}}, "HSE06": {"no_result": "In r²SCAN the defect relaxed to different structures in the two supercells, with an atom 0.43 Å apart, so the small supercell's force constants in HSE06 can't be corrected for its size."}, "PBEsol": {"no_result": "In r²SCAN the defect relaxed to different structures in the two supercells, with an atom 0.43 Å apart, so the small supercell's force constants in PBEsol can't be corrected for its size."}}, "structure": {"host": {"cell_in_Å": {"r²SCAN": {"a": 3.076, "c": 10.071}, "HSE06": {"a": 3.069, "c": 10.048}, "PBEsol": {"a": 3.079, "c": 10.08}}, "sites_in_r²SCAN": [["Si", "2a", 0.0, 0.0, 0.0], ["Si", "2b", 0.3333, 0.6667, 0.25], ["C", "2a", 0.0, 0.0, 0.1874], ["C", "2b", 0.3333, 0.6667, 0.4381]], "starting_structure": "a calculated one from the Alexandria database"}, "the_guest's_place_in_r²SCAN_as_fractions_of_the_cell": [0.732, 0.865, 0.574], "nearby_atoms_in_r²SCAN_in_Å_from_the_guest_with_x_along_a_and_y_in_the_plane_of_a_and_b": [["Au", 0.0, 0.0, 0.0], ["C", 0.65, 0.38, 1.78], ["C", -1.15, -0.66, -1.56], ["Si", 0.84, 0.49, -1.89], ["Si", 0.64, -1.48, 1.95], ["Si", -0.96, 1.3, 1.95], ["Si", -0.97, -2.37, -0.77], ["Si", -2.54, 0.36, -0.77], ["C", -0.94, -2.32, 1.17], ["C", -2.48, 0.36, 1.17], ["C", 2.3, -0.57, -1.56], ["C", 0.66, 2.29, -1.56], ["Si", 2.2, 1.27, 1.89], ["Si", 2.14, -2.3, -0.76], ["Si", -0.92, 3.01, -0.76], ["C", 2.15, -2.29, 1.15], ["C", -0.92, 3.01, 1.15]]}, "notes": {"on all the methods": ["These values are for this defect alone, spread at random, with no clusters or precipitates. The higher concentrations may be far more than the crystal can dissolve.", "A charged defect comes with free carriers or with other defects that balance its charge, and their own scattering is left out, as is any heat that carriers conduct. For a shallow dopant, the free carriers can scatter more than the dopant does.", "The charge's pull on the ions is included only within the supercell. In 16 tests in r²SCAN, carrying it on to 11 Å by Coulomb's law typically raised the added resistivity by about 10% (from −4 to +21%), so it's probably a little low here, unless other charges screen that pull. The rates at the lowest frequencies typically rose by half, and at most nearly threefold, while some others fell. In 56 more tests it moved the lowest resonance by over 10% in about a tenth, and at most by a factor of two.", "Spin–orbit coupling is left out.", "In r²SCAN, the added resistivity at 1e20 per cm³ changes by 4.3% without the finest mesh of wavevectors, by relaxation times.", "In the small supercell, one k-point leaves a force of up to 0.12 eV/Å in r²SCAN on the structure that was relaxed with several. So the defect feels its periodic images strongly there, and the other methods' differences from r²SCAN are less sure.", "The pure crystal's own force constants and scattering rates were calculated once beforehand, in 392 core-hours, which the runs below leave out.", "VASP prints its BRMIX warning once in a charged cell's first, rough run, since that starts from neutral atoms' density. That one is harmless."], "on r²SCAN": ["One distortion of the atoms around the defect is nearly unstable, with 2.2% of its stiffness in the pure crystal. Small errors in the force constants then matter much, so these values are rough.", "So only the large supercell's force constants are used."]}, "run_times": ["r²SCAN relaxation in VASP, 4 runs (73 to 257 atoms): 663 to 1,847 s each on 32 vCPUs (AMD EPYC, Intel Xeon).", "r²SCAN relaxation in VASP (73 atoms): 51 s on 16 vCPUs (Intel Xeon).", "r²SCAN force constants in VASP, 2 runs (73 atoms): 610 to 1,692 s each on 16 vCPUs (Intel Xeon).", "the change in the force constants, and the supercell's stability, 4 runs: 1 to 3 s each on 4 vCPUs (AMD EPYC, Intel Xeon).", "r²SCAN force constants in VASP, 8 runs (257 atoms): 1,311 to 2,875 s each on 32 vCPUs (AMD EPYC, Intel Xeon).", "the T-matrix, and the Boltzmann equation in phono3py: 242 s on 16 vCPUs (Intel Xeon).", "the scattering's phase shifts, for any resonances: 60 s on 16 vCPUs (AMD EPYC).", "HSE06 relaxation in VASP (73 atoms): 408 s on 16 vCPUs (Intel Xeon).", "HSE06 force constants in VASP, 3 runs (73 atoms): 640 to 2,891 s each on 16 vCPUs (AMD EPYC, Intel Xeon).", "PBEsol relaxation in VASP (73 atoms): 180 s on 16 vCPUs (AMD EPYC).", "PBEsol force constants in VASP (73 atoms): 1,038 s on 16 vCPUs (AMD EPYC)."]}